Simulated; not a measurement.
{"formula": "Ni6Zn2C", "space_group": "Fm-3m", "property": "band gap", "method": {"name": "HSE06, without phonons or spin–orbit coupling", "program": "dft", "known_error": "In our tests HSE06 closed several narrow gaps, of up to 0.3 eV, and an optical one of 0.75 eV. A zero can also be false where the real crystal has a lower symmetry."}, "structure": {"cell": {"a": 7.226}, "sites": [["Ni", "24e", 0.2566, 0, 0], ["Zn", "8c", 0.25, 0.25, 0.25], ["C", "4a", 0, 0, 0]], "relaxed_in": "r²SCAN", "starting_structure": "a guess, made by putting other elements into another crystal's structure, and relaxing or resizing it with learned potentials"}, "values": {"band_gap_eV": 0.0}, "ground_state": {"method": "r²SCAN", "program": "dft", "energy_above_hull_meV_per_atom": 0, "band_gap_eV": 0.0, "magnetic_order": "none"}, "run_times": {"this_property": ["HSE06 single point with band energies (9 atoms, 6×6×6 k-mesh, bands at 3 k-points): 22 s on 16 vCPUs (AMD EPYC)."]}}